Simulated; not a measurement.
{"formula": "Ba2Zn3In4Sn", "space_group": "P-4m2", "property": "optical response and colour of a metal", "method": {"name": "r²SCAN", "program": "dft", "known_error": "In our tests on 21 metals, its reflectance near 633 nm missed the measured one by 4 percentage points in the median, but by 19 to 28 in copper, TiN and AuAl₂, and in an earlier test by 38 in VN."}, "notes": ["The spectrum is that of independent particles, without local fields or spin–orbit coupling. The free electrons' damping isn't calculated, but taken as 0.1 eV. The transitions between bands are smeared by 0.1 eV, and their lifetimes, which would smooth peaks and dips, are left out.", "A reflectance is a flat surface's at normal incidence, and the colour is that of its mirror reflection in daylight. They and ε are means over polarisations. The film is free-standing and has that mean ε, and the sunlight is AM1.5G. The sphere is far smaller than the wavelength, and a value for a range is a mean over photon energy.", "The lowest plasmon is taken as the first energy at which ε₁ rises through zero with an ε₂ under 2, or under 5 if that zero is sharp. The strongest peak of energy loss can lie far higher. Over 8 eV ε₁ often grazes zero, so the plasmon can be many eV wide, and another zero could have counted. Its energy hasn't been tested against measurement."], "values": {"unscreened_plasma_energy_of_free_electrons_eV": 4.14, "least_unscreened_plasma_energy_over_polarisations_eV": 2.68, "polarisation_of_plasmon_and_onset": "across c", "lowest_plasmon_eV": 10.71, "interband_onset_eV": null, "reflectance_percent": {"450 nm": 61, "550 nm": 58, "633 nm": 58, "650 nm": 57}, "permittivity_at_633_nm": {"ε1": -1.7, "ε2": 23}, "interband_ε2": {"0.5 eV": 75, "0.75 eV": 32, "1 eV": 20, "1.25 eV": 19, "1.5 eV": 25, "2 eV": 23, "3 eV": 14, "5 eV": 4.9}, "plasmonic_quality_−ε1/ε2_at_633_nm": 0.07, "colour_CIELAB": {"L*": 81, "a*": 0, "b*": -2, "C*": 2}, "sunlight_absorbed_by_an_opaque_piece_percent": 39, "daylight_through_a_10_nm_film_percent": 20, "width_of_hyperbolic_range_eV": 0.0, "absorption_of_a_small_sphere_in_water_um2_per_um3": {"400 to 700 nm": 13, "700 to 1350 nm": 5.9}, "mean_interband_ε2_from_800_to_2500_nm": 29}, "structure": {"cell": {"a": 4.758, "c": 11.791}, "sites": [["Ba", "2g", 0, 0.5, 0.2533], ["Zn", "1a", 0, 0, 0], ["Zn", "2g", 0, 0.5, 0.6282], ["In", "1c", 0.5, 0.5, 0.5], ["In", "1d", 0, 0, 0.5], ["In", "2g", 0, 0.5, 0.8575], ["Sn", "1b", 0.5, 0.5, 0]], "relaxed_in": "r²SCAN", "starting_structure": "a calculated one from the Alexandria database"}, "ground_state": {"method": "r²SCAN", "program": "dft", "energy_above_hull_meV_per_atom": 55, "magnetic_order": "none"}, "notes_on_the_results": {"notes": ["The free electrons' plasma energy is 4.14 eV (4.7 across c and 2.7 along c). The plasmon is given for light polarised across c, where the crystal conducts best. That polarisation's ε₁ first rises through zero at 1.31 eV, but with an ε₂ of 21 that is too damped to count as a plasmon. The lowest zero that is sharp, or has little loss, is the plasmon at 10.71 eV.", "Up to 8 eV, the mean ε₂ of the transitions between bands has a local peak of 25 at 1.6 eV. For light polarised across c, the ε₂ of the transitions between bands is already over 1 at 0.3 eV, the lowest energy that is looked at, so no onset is given. A clear window, in which it stays under 1 just above the plasmon, is looked for only where the plasmon lies under 5 eV.", "At 633 nm, by axis, ε is −4.1 + 25i across c and 2.9 + 21i along c. Depending on the polarisation, it reflects 60% across c and 53% along c, a contrast of 7 points.", "The absorption of a small sphere of it in water has no strong, clear peak between 0.5 and 5 eV, but rises to 104 μm² per μm³ by 5 eV. The sphere's plasmon needs ε₁ near −3.5 and a small ε₂.", "From 1.54 eV to 2.42 eV, ε₁ is negative for one polarisation and positive for another, and that is the widest of several such stretches. But to count as hyperbolic it has to be larger in size than ε₂ in both, and no such range is 0.05 eV wide. Within that stretch it comes nearest at 1.93 eV, where ε is −3.7 + 25i across c and 3.1 + 21i along c."]}, "run_times": {"this_property": ["r²SCAN single point with independent-particle optics (10 atoms, 256 k-points, 128-point k-mesh for the optics, 146 bands, k·p interpolation between the k-points): 2.4 min on 4 vCPUs (AMD EPYC)."]}}